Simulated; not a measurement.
{"formula": "Gd2Si2O7", "space_group": "P2_1/c", "property": "lattice thermal conductivity", "of": {"temperature_K": 600}, "method": {"name": "the phonons' Boltzmann equation with three-phonon, four-phonon and isotope scattering but none by spins, and wave-like tunnelling between branches, on forces from r²SCAN", "program": "The DFT code, phono3py 4.13 and FourPhonon 1.3, with our own scripts for the force constants", "known_error": "In our test of r²SCAN near 300 K on 7 crystals with such strongly damped phonons, it was typically a factor of 1.4 from the measured value, and mostly too low. None of those was a metal or a magnet, or held hydrogen."}, "notes": ["The crystal is taken as perfectly ordered, and any mixing of its elements on one kind of site, as in a solid solution, would usually lower the conductivity, and greatly if their masses differ widely.", "The conductivity is a mean over directions, for the perfect lattice as it is at 0 K, whether or not that survives to this temperature.", "The force constants were fitted to the forces in 70 randomly displaced supercells, with Born charges found by perturbation theory with PBEsol, on the crystal as relaxed in that.", "The forces are those of the antiferromagnetic state that was calculated, at 0 K. Heat that the spins carry is left out, and so is their scattering of phonons. That scattering would lower the lattice's part, above all where the spins are disordered. In our test at 300 K, MnF₂, MnO and MnTe, and NiO and Fe₂O₃ with a U, came out at 0.7 to 1.4 times their measured conductivities, but Cr₂O₃ at 3.4 times.", "The strongest bonds set the cubic forces' share, which says little of a loosely held atom.", "The carriers' medians are weighted by the heat that each mode carries, and that of the free path needn't be the product of the other two. These medians follow whichever modes still carry the heat, so more scattering can raise them.", "Branches are counted from the lowest at each wavevector.", "The phonons' mesh has 315 wavevectors, and a listed mode's share of the heat is that of all its equivalent wavevectors together. The modes nearest Γ also stand for the longer waves that the mesh misses, so their shares, and those of the lowest frequencies, depend on the mesh. The four-phonon rates are sampled at random, so the lifetime and share of a mode that is scattered mostly that way can be far off.", "Tunnelling between branches is in the conductivity, and is left out of the shares of the heat and of the medians.", "The heat capacity and the diffusivity too are the vibrations' alone.", "Wavevectors q are in the reciprocal axes of the conventional cell.", "The remaining notes are on the crystal's structure and ground state.", "A crystal with this formula and space group has been made, but this one began from another, predicted structure, and needn't have the same arrangement of atoms.", "The gap in r²SCAN is typically 20 to 30% too narrow, by our tests.", "r²SCAN can choose the wrong magnetic order, or give one to a crystal that really has none."], "caution": "Some of these results are doubtful; see the notes after them.", "structure": {"cell": {"a": 4.71, "b": 11.03, "c": 5.668, "beta": 95.92}, "sites": [["Gd", "4e", 0.3861, 0.1499, 0.5933], ["Si", "4e", 0.1397, 0.6111, 0.3587], ["O", "2a", 0, 0, 0], ["O", "4e", 0.1177, 0.1999, 0.2468], ["O", "4e", 0.2922, 0.5526, 0.1379], ["O", "4e", 0.3741, 0.6815, 0.5389]], "relaxed_in": "r²SCAN", "starting_structure": "a calculated one from the Open Quantum Materials Database"}, "values": {"conductivity_W_per_m_K": 2.3, "conductivity_by_axis_W_per_m_K": {"a": 2.2, "b": 2.2, "c": 2.4}, "principal_conductivities_W_per_m_K": [2.2, 2.2, 2.5], "isotopically_pure_conductivity_W_per_m_K": 2.3, "conductivity_in_100_nm_grains_W_per_m_K": 2.0, "conductivity_by_axis_within_one_100_nm_grain_W_per_m_K": {"a": 1.9, "b": 1.9, "c": 2.0}, "frequency_below_which_heat_is_carried_in_100_nm_grains_cm-1": {"50%": 69, "90%": 445}, "percent_of_heat_by_the_lowest_three_branches_in_100_nm_grains": 51, "lattice_thermal_diffusivity_mm2_per_s": 0.84, "isochoric_heat_capacity_MJ_per_m3_K": 2.76, "heat_carriers": {"median_free_path_nm": 10, "median_speed_km_per_s": 2.8, "median_lifetime_ps": 3.4, "percent_of_heat_capacity_that_carries_half_the_heat": 0.65}, "frequency_below_which_heat_is_carried_cm-1": {"50%": 59, "90%": 386}, "percent_of_heat_by_frequency_cm-1": {"0 to 100": 76, "100 to 200": 10, "200 to 300": 2, "300 to 400": 3, "400 to 500": 4, "500 to 600": 1, "over 600": 5}, "percent_of_heat_by_branch": {"1": 25, "2": 22, "3": 13, "4": 7, "5": 3, "6": 3, "7 to 66": 27}, "modes_that_carry_the_most_heat": [{"branch": 2, "at": "q = (1/9, 1/5, 0)", "equivalent_wavevectors": 4, "frequency_cm-1": 37, "speed_km_per_s": 4.5, "lifetime_ps": 12, "percent_of_heat": 4.0}, {"branch": 3, "at": "q = (1/9, 0, 0)", "equivalent_wavevectors": 2, "frequency_cm-1": 43, "speed_km_per_s": 5.2, "lifetime_ps": 12, "percent_of_heat": 3.3}, {"branch": 1, "at": "q = (0, 0, 1/7)", "equivalent_wavevectors": 2, "frequency_cm-1": 27, "speed_km_per_s": 3.4, "lifetime_ps": 24, "percent_of_heat": 3.1}, {"branch": 1, "at": "q = (1/9, 1/5, 0)", "equivalent_wavevectors": 4, "frequency_cm-1": 29, "speed_km_per_s": 2.9, "lifetime_ps": 23, "percent_of_heat": 3.0}, {"branch": 1, "at": "q = (1/9, 1/5, −1/7)", "equivalent_wavevectors": 4, "frequency_cm-1": 33, "speed_km_per_s": 3.2, "lifetime_ps": 16, "percent_of_heat": 2.6}, {"branch": 1, "at": "q = (1/9, 0, −1/7)", "equivalent_wavevectors": 2, "frequency_cm-1": 29, "speed_km_per_s": 3.6, "lifetime_ps": 22, "percent_of_heat": 2.6}, {"branch": 2, "at": "q = (0, 1/5, 1/7)", "equivalent_wavevectors": 4, "frequency_cm-1": 43, "speed_km_per_s": 3.9, "lifetime_ps": 8.9, "percent_of_heat": 2.3}, {"branch": 1, "at": "q = (0, 1/5, 0)", "equivalent_wavevectors": 2, "frequency_cm-1": 16, "speed_km_per_s": 2.5, "lifetime_ps": 52, "percent_of_heat": 2.2}], "heat_capacity_weighted_anharmonic_linewidth_percent_of_frequency": 5.1, "cubic_forces_at_classical_thermal_displacements_percent_of_harmonic": 19, "four_phonon_percent_of_heat_carrying_phonons_scattering": 21, "tunnelling_percent_of_conductivity": 23}, "ground_state": {"method": "r²SCAN", "program": "dft", "energy_above_hull_meV_per_atom": 9, "magnetic_order": "antiferromagnetic"}, "notes_on_the_results": {"notes": ["The direction of the lowest principal value lies 24° from a.", "The conductivity would be 27% higher without four-phonon scattering, and unchanged in the relaxation-time approximation.", "Our own correction for the longest sound waves, which phono3py's mesh samples poorly, gives 12% of the conductivity.", "The grains' walls are taken to scatter every phonon. The conductivity in grains includes 0.54 W/(m K) of tunnelling, which was calculated again with the walls' scattering added to the modes' widths. The values by axis within one grain include tunnelling.", "Tunnelling isn't calculated again for the mean values without four-phonon scattering and with one isotope of each element, but is held at 0.54 W/(m K).", "By the fitted force constants, the lowest optical mode at Γ is 51 cm⁻¹, with 79% of its kinetic energy on Gd and 15% on O; and the lowest mode of the waves that double the cell, at q = (0, 1/2, 0), is 36 cm⁻¹, with 71% of its kinetic energy on Gd and 19% on O. Under 40 cm⁻¹ the fit can be off by tens of cm⁻¹, and can hide a weak instability. A mode can be low because its atoms are heavy, so these shares needn't show which atom is held most loosely.", "At 600 K its phonons are strongly damped. Heat then also shifts their frequencies, which is left out, and can change the value by a third or more.", "A separate calculation of its harmonic spectrum, by frozen waves, found no imaginary mode at its own wavevectors.", "The remaining notes are on the crystal's structure and ground state.", "The crystal lies 9 meV per atom above another structure of this formula, a measured one (COD 8103805) in space group P-1."]}, "run_times": {"this_property": ["Drawing of randomly displaced supercells: 2 s on 4 vCPUs (AMD EPYC).", "r²SCAN single point, 74 runs (spin-polarised): from 16 s (66 atoms, 4 k-points) to 61 s (110 atoms, 6 k-points) on 16 vCPUs (AMD EPYC), summing to 38 min.", "PBEsol single point (22 atoms, 30 k-points, spin-polarised): 21 s on 4 vCPUs (AMD EPYC).", "PBEsol single point (22 atoms, 144 k-points, spin-polarised): 22 s on 16 vCPUs (AMD EPYC).", "PBEsol relaxation (22 atoms, 30 k-points, spin-polarised, 5 steps): 16 s on 16 vCPUs (AMD EPYC).", "PBEsol single point with band energies, 2 runs (22 atoms, 144 k-points, spin-polarised): 34 s (bands at 30 k-points) and 57 s (bands at 88 k-points) on 16 vCPUs (AMD EPYC).", "PBEsol DFPT permittivity and Born charges with their ground state (22 atoms, 40 k-points, further k-points of its own for the field's response, spin-polarised): 46 s on 16 vCPUs (AMD EPYC).", "phono3py and FourPhonon, phonon Boltzmann transport with three-phonon scattering and randomly sampled four-phonon processes, after a fit of force constants to given forces (22 atoms, 315 three-phonon q-points): 8.7 min on 16 vCPUs (AMD EPYC).", "Together these used 13 vCPU-hours."]}}